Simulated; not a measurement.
{"formula": "SrMg3Al", "space_group": "P2_1/m", "property": "orbital make-up of the electronic states", "method": {"name": "r²SCAN, with Löwdin's projections of the states", "program": "our DFT code", "known_error": "In our tests on 61 crystals, our DFT code and VASP agreed within 0.05 eV on a centre and 1 point on a share nine times in ten, but another choice of orbitals often changes a share by 10 to 60% of itself, and typically moves a centre by 0.1 eV, or by 0.3 for an early metal's d and 0.7 for a metal's p."}, "notes": ["Our DFT code projects the states on free atoms' orbitals, made orthogonal by Löwdin's method, and our own script averages over energy, so counts and shares are approximate.", "A shell's centre is the mean energy of the middle 80% of its filled states, over all its element's atoms, and its marks are the means around their 10% and 90% points. Its count includes its share of the bonds, so a formally empty shell has one too.", "Energies are from the Fermi level, and states are counted down to −17 eV. A shell may have gaps between its marks, so its centre is a mean and needn't be a level. Weight in a distant band can pull a mark far out, and the centre too.", "Densities of states are of both spins, and are converged to about 5%, except beside narrow peaks and in dips. Those at the Fermi level are averaged over about 0.1 eV, so beside a steep edge they take in its tail.", "The rest of the states lies in shells that aren't named, such as most elements' outer s, or in no orbital, as between the atoms. Most metals' empty p shells aren't projected on, so their neighbours' counts and shares take in part of that weight.", "The empty d shell of Sr is projected on for the shares, and not for the counts.", "The d shell of Sr is wide enough to take in part of the neighbours' states, so its weight at the Fermi level can be too high."], "values": {"filled_shells": {"Al 3p": {"electrons_per_atom": 3.8, "centre_eV": -1.87, "lower_mark_eV": -3.9, "upper_mark_eV": -0.4}}, "states_at_the_fermi_level_per_eV_per_atom": 0.49, "mean_states_per_eV_per_atom_in_ranges_from_the_fermi_level": {"−1.5 to 0 eV": 0.52, "−0.3 to 0 eV": 0.5, "0 to 0.3 eV": 0.44, "0 to 1.5 eV": 0.44}, "shares_at_the_fermi_level_percent": {"Sr 4d": 32, "Al 3p": 29, "the rest": 39}, "states_at_the_fermi_level_per_eV_per_atom_of_its_element": {"Sr 4d": 0.79, "Al 3p": 0.7}}, "structure": {"cell": {"a": 7.696, "b": 4.613, "c": 8.022, "beta": 106.47}, "sites": [["Sr", "2e", 0.1956, 0.25, 0.1772], ["Mg", "2e", 0.0888, 0.25, 0.6394], ["Mg", "2e", 0.6581, 0.25, 0.476], ["Mg", "2e", 0.6599, 0.25, 0.1067], ["Al", "2e", 0.4727, 0.25, 0.742]], "relaxed_in": "r²SCAN", "starting_structure": "a calculated one from the Alexandria database"}, "ground_state": {"method": "r²SCAN", "program": "our DFT code", "energy_above_hull_meV_per_atom": 49, "magnetic_order": "none"}, "notes_on_the_results": {"notes": ["Within 1.5 eV of the Fermi level the density of states, per eV and atom and averaged over about 0.1 eV, is highest (0.59) at −1.05 eV. Within 1.5 eV of the Fermi level it is lowest (0.37) at +0.45 eV."]}, "run_times": {"this_property": ["Our DFT code, r²SCAN single point with density of states, 2 runs (10 atoms, 200 k-points, 1,134-point k-mesh for the density of states): 29 to 30 s each on 16 vCPUs (AMD EPYC).", "Of these, the runs added for the analysis of the shells (methods run: r²SCAN) used 8.0 vCPU-minutes.", "Of these, the runs added for the analysis of the Fermi level (methods run: r²SCAN) used 7.7 vCPU-minutes.", "A calculation may also rest on runs that weren't added for it."]}}